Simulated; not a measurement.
{"formula": "Li2CuAs", "space_group": "P6_3/mmc", "property": "band gap", "method": {"name": "HSE06, without phonons or spin–orbit coupling", "program": "dft", "known_error": "In our tests HSE06 closed several narrow gaps, of up to 0.3 eV, and an optical one of 0.75 eV. A zero can also be false where the real crystal has a lower symmetry."}, "caution": "The crystal's structure or ground state is in some doubt; see the notes after the results.", "values": {"band_gap_eV": 0.0}, "structure": {"cell": {"a": 4.153, "c": 7.927}, "sites": [["Li", "4f", "1/3", "2/3", 0.5861], ["Cu", "2b", 0, 0, 0.25], ["As", "2c", "1/3", "2/3", 0.25]], "relaxed_in": "r²SCAN", "starting_structure": "a calculated one from the Materials Project"}, "ground_state": {"method": "r²SCAN", "program": "dft", "energy_above_hull_meV_per_atom": 0, "band_gap_eV": 0.0, "magnetic_order": "none"}, "notes_on_the_results": {"notes": ["The valence and conduction bands overlap, by at least 0.42 eV.", "The remaining notes are on the crystal's structure and ground state.", "Learned potentials relaxed some other structures of this formula and put them higher, and DFT didn't calculate them, so one may still be lower."]}, "run_times": {"this_property": ["HSE06 single point with band energies (8 atoms, 196 k-points, bands at 3 k-points): 27 s on 16 vCPUs (AMD EPYC)."]}}